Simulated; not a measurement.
{"material": "TiN(001) on SrO(001) (rock salt structure)", "family": "metal films on oxides and halides", "design": {"metal": "TiN(001)", "substrate": "SrO(001)"}, "interface": "TiN(001) on SrO(001) (rock salt structure)", "metal_structure": "rock salt", "model": "A clean film on a clean face, at 0 K. It is strained to a common cell with at least six of its atoms to a layer, and never to a smaller one or a multiple of that, even where the two lattices match, so it usually meets the face at many different sites. The work of adhesion is the work to part them, or twice the metal's surface energy if that is less. The contact angle follows from it by the Young–Dupré equation.", "method": "r²SCAN+rVV10 with PAW at 450 eV, in the DFT code. The learned potential PET-MAD searched for the face's reconstruction and the film's placing, and DFT relaxed the lowest that it found, with the ceramic's lower half held and the film's outer layers rigid. There is no dipole correction. Each material's crystal and surface energy, and an insulator's band edges, were calculated once beforehand, and aren't among this design's timed runs.", "check_against_measurements": {"summary": "The work of adhesion was compared with published wetting, mostly read at second hand (Harding 1970, Ogino 1973, Li 1992, Gladkikh 2015, and others). Nearly all is of liquid drops, whose works were divided by 0.78, the median ratio of the liquids' measured tensions to the calculated surface energies. On 46 pairs, changes were 0.73 J/m² off, against 0.84 for predicting none, but changes of substrate alone were no better than predicting none, and Fe, Co and Ni on silica came out about 1 J/m² too low. So the least change is supported only for a change of metal. A single contact angle, fitted to all pairs, does better, at 0.60. Pairs that reacted in the laboratory were left out, though some are allowed here, such as Ti on MgO. The angle was not scored, and the height and the barrier are unchecked. Three pairs that were found later, on Y₂O₃ and BaTiO₃, were missed by 0.4 to 0.6 J/m², and leave those figures nearly as they are. Only 16 of the listed crystals were compared, so the rest are unchecked, as are films of Sb, Bi and compounds.", "properties": {"work of adhesion": {"bar": "missed, with an error in a change of 0.73 J/m² where at most 0.45 was allowed, and 73% of signs right where 80% were needed", "least_change_taken_as_resolved": "0.8 J/m²"}}, "failed": {"a work of adhesion's change between two substrates": "an error in a change of 0.68 J/m², against a bar of 0.45 and 0.60 for predicting no change"}}, "known_limit": "The work to part is the strained film's, while the metal's surface energy is the unstrained one. The contact angle, the cap on the work of adhesion and any interface energy therefore mix the two, and may be biased where the strain changes the film's area by over 5%, as it does in this cell. The size of that bias wasn't calculated.", "warnings": ["The film is perfectly ordered, and none of its elements is let gather at a face. Its contact angle is only formal."], "caution": "Some of these results are doubtful; see the notes after them.", "work_of_adhesion_J_per_m2": 0.76, "work_to_part_J_per_m2": 0.76, "work_to_part_before_sides_relax_J_per_m2": 1.33, "work_to_part_by_PET_MAD_J_per_m2": 0.46, "given_back_as_sides_relax_J_per_m2": {"film": 0.34, "ceramic": 0.23}, "contact_angle_degrees": 125, "metal_surface_energy_J_per_m2": 1.78, "ceramic_surface_energy_mean_of_both_faces_J_per_m2": 0.76, "first_layer_above_highest_ceramic_atom_angstrom": 2.45, "first_layer_to_nearest_ceramic_atom": {"N–O": {"least_angstrom": 3.06, "mean_angstrom": 3.21, "film_atoms": 8, "film_atoms_near_the_least": 8, "near_means_within_angstrom": 0.35}, "N–Sr": {"least_angstrom": 3.01, "mean_angstrom": 3.3, "film_atoms": 8, "film_atoms_near_the_least": 4, "near_means_within_angstrom": 0.35}, "Ti–O": {"least_angstrom": 1.87, "mean_angstrom": 3.49, "film_atoms": 8, "film_atoms_near_the_least": 1, "near_means_within_angstrom": 0.35}, "Ti–Sr": {"least_angstrom": 3.27, "mean_angstrom": 3.47, "film_atoms": 8, "film_atoms_near_the_least": 8, "near_means_within_angstrom": 0.35}}, "in_the_top_angstrom_of_a_cell_of_the_bare_face": "1 Sr and 1 O", "area_angstrom2": 66.1, "film_principal_strains": [-0.0382, -0.0382], "angle_as_laid_between_film_shortest_in_plane_bond_and_face_shortest_repeat_degrees": 26.6, "k_mesh": [3, 3, 1], "electron_barrier_with_HSE06_edges_eV": 1.37, "ceramic_HSE06_gap_on_its_mesh_eV": 4.79, "barrier_range_over_the_middle_atoms_eV": 0.61, "barrier_definition": "The bulk's HSE06 conduction edge, lined up on the electrostatic potential at the slab's middle atoms, less the slab's r²SCAN+rVV10 Fermi level. The range is the span of those atoms' line-ups. That span is between single sites of a thin, relaxed slab, and isn't the mean's error. In 173 test designs the innermost atoms alone moved the mean by at most about 0.25 eV.", "bulk_HSE06_and_r2SCAN_edges_seconds_on_16_CPUs": 6, "structure_relaxed_by_PET_MAD": {"cell_angstrom": [[3.635, 7.269, 0.0], [-7.269, 3.635, 0.0], [0.0, 0.0, 28.28]], "elements": ["O", "O", "O", "O", "O", "Sr", "Sr", "Sr", "Sr", "Sr", "O", "O", "O", "O", "O", "Sr", "Sr", "Sr", "Sr", "Sr", "O", "O", "O", "O", "O", "Sr", "Sr", "Sr", "Sr", "Sr", "O", "O", "O", "O", "O", "Sr", "Sr", "Sr", "Sr", "Sr", "Ti", "Ti", "Ti", "Ti", "Ti", "Ti", "Ti", "Ti", "N", "N", "N", "N", "N", "N", "N", "N", "Ti", "Ti", "Ti", "Ti", "Ti", "Ti", "Ti", "Ti", "N", "N", "N", "N", "N", "N", "N", "N", "Ti", "Ti", "Ti", "Ti", "Ti", "Ti", "Ti", "Ti", "N", "N", "N", "N", "N", "N", "N", "N", "Ti", "Ti", "Ti", "Ti", "Ti", "Ti", "Ti", "Ti", "N", "N", "N", "N", "N", "N", "N", "N"], "positions_angstrom": [[-1.817, 5.451, 5.555], [-1.817, 9.086, 5.555], [-5.452, 5.451, 5.555], [1.817, 5.451, 5.555], [-1.817, 1.817, 5.555], [-3.635, 3.634, 5.5], [-3.635, 7.269, 5.5], [-3.635, 10.904, 5.5], [-0.0, 3.634, 5.5], [-0.0, 7.269, 5.5], [-3.635, 3.635, 8.036], [-3.635, 7.27, 8.036], [0.0, 0.0, 8.036], [-0.0, 3.635, 8.036], [0.0, 7.27, 8.036], [-1.817, 5.452, 8.036], [-1.817, 9.087, 8.036], [-5.452, 5.452, 8.036], [1.817, 5.452, 8.036], [-1.817, 1.817, 8.036], [-1.792, 5.493, 10.706], [-1.796, 9.054, 10.707], [-5.463, 5.457, 10.688], [1.773, 5.494, 10.712], [-1.865, 1.792, 10.708], [-3.651, 3.629, 10.634], [-3.636, 7.269, 10.637], [-0.026, 0.01, 10.634], [-0.005, 3.653, 10.636], [-0.011, 7.274, 10.534], [-3.656, 3.602, 13.087], [-3.616, 7.268, 13.098], [-7.34, 3.65, 13.085], [-0.005, 3.689, 13.09], [-0.073, 7.306, 13.908], [-1.896, 5.385, 13.254], [-1.923, 9.158, 13.249], [-5.463, 5.456, 13.183], [1.872, 5.399, 13.263], [-1.772, 1.91, 13.254], [-4.657, 11.851, 16.509], [-3.762, 9.146, 16.51], [-8.291, 13.704, 16.503], [-7.386, 10.956, 15.758], [-6.514, 8.213, 16.493], [-1.953, 12.778, 16.55], [-10.147, 10.074, 16.485], [-5.589, 14.593, 16.508], [-2.84, 10.962, 16.284], [-9.204, 11.883, 16.207], [-6.479, 12.767, 16.219], [-5.589, 10.042, 16.219], [-4.693, 7.331, 16.267], [-7.404, 15.522, 16.272], [-8.321, 9.152, 16.201], [-3.772, 13.669, 16.276], [-3.783, 13.689, 18.522], [-2.861, 10.951, 18.526], [-7.394, 15.509, 18.519], [-6.503, 12.756, 18.507], [-5.613, 10.057, 18.503], [-4.68, 7.338, 18.516], [-9.199, 11.863, 18.499], [-8.309, 9.169, 18.494], [-4.681, 11.863, 18.513], [-3.769, 9.144, 18.514], [-8.306, 13.686, 18.51], [-7.403, 10.962, 18.487], [-6.503, 8.238, 18.505], [-1.953, 12.78, 18.537], [-10.128, 10.061, 18.5], [-5.587, 14.598, 18.513], [-4.68, 11.873, 20.667], [-3.771, 9.147, 20.667], [-8.315, 13.69, 20.667], [-7.406, 10.964, 20.667], [-6.497, 8.238, 20.667], [-1.954, 12.782, 20.667], [-10.132, 10.056, 20.667], [-5.589, 14.599, 20.667], [-2.863, 10.964, 20.667], [-9.224, 11.873, 20.667], [-6.498, 12.782, 20.667], [-5.589, 10.056, 20.667], [-4.68, 7.33, 20.667], [-7.406, 15.508, 20.667], [-8.315, 9.147, 20.667], [-3.771, 13.69, 20.667], [-3.771, 13.69, 22.78], [-2.863, 10.964, 22.78], [-7.406, 15.508, 22.78], [-6.498, 12.782, 22.78], [-5.589, 10.056, 22.78], [-4.68, 7.33, 22.78], [-9.224, 11.873, 22.78], [-8.315, 9.147, 22.78], [-4.68, 11.873, 22.78], [-3.771, 9.147, 22.78], [-8.315, 13.69, 22.78], [-7.406, 10.964, 22.78], [-6.497, 8.238, 22.78], [-1.954, 12.782, 22.78], [-10.132, 10.056, 22.78], [-5.589, 14.599, 22.78]]}, "structure_relaxed_by_DFT": {"cell_angstrom": [[3.635, 7.269, 0.0], [-7.269, 3.635, 0.0], [0.0, 0.0, 28.28]], "elements": ["O", "O", "O", "O", "O", "Sr", "Sr", "Sr", "Sr", "Sr", "O", "O", "O", "O", "O", "Sr", "Sr", "Sr", "Sr", "Sr", "O", "O", "O", "O", "O", "Sr", "Sr", "Sr", "Sr", "Sr", "O", "O", "O", "O", "O", "Sr", "Sr", "Sr", "Sr", "Sr", "Ti", "Ti", "Ti", "Ti", "Ti", "Ti", "Ti", "Ti", "N", "N", "N", "N", "N", "N", "N", "N", "Ti", "Ti", "Ti", "Ti", "Ti", "Ti", "Ti", "Ti", "N", "N", "N", "N", "N", "N", "N", "N", "Ti", "Ti", "Ti", "Ti", "Ti", "Ti", "Ti", "Ti", "N", "N", "N", "N", "N", "N", "N", "N", "Ti", "Ti", "Ti", "Ti", "Ti", "Ti", "Ti", "Ti", "N", "N", "N", "N", "N", "N", "N", "N"], "positions_angstrom": [[-1.817, 5.451, 5.555], [-1.817, 9.086, 5.555], [-5.452, 5.451, 5.555], [1.817, 5.451, 5.555], [-1.817, 1.817, 5.555], [-3.635, 3.634, 5.5], [-3.635, 7.269, 5.5], [-3.635, 10.904, 5.5], [-0.0, 3.634, 5.5], [-0.0, 7.269, 5.5], [-3.635, 3.635, 8.036], [-3.635, 7.27, 8.036], [0.0, 0.0, 8.036], [0.0, 3.635, 8.036], [0.0, 7.27, 8.036], [-1.817, 5.452, 8.036], [-1.817, 9.087, 8.036], [-5.452, 5.452, 8.036], [1.817, 5.452, 8.036], [-1.817, 1.817, 8.036], [-1.794, 5.49, 10.677], [-1.798, 9.058, 10.678], [-5.462, 5.455, 10.661], [1.774, 5.489, 10.681], [-1.861, 1.792, 10.682], [-3.647, 3.634, 10.625], [-3.641, 7.27, 10.626], [-0.017, 0.008, 10.626], [-0.006, 3.644, 10.627], [-0.01, 7.274, 10.569], [-3.654, 3.602, 13.064], [-3.615, 7.263, 13.07], [-7.34, 3.644, 13.06], [-0.006, 3.692, 13.066], [-0.06, 7.301, 13.816], [-1.884, 5.396, 13.258], [-1.911, 9.145, 13.25], [-5.46, 5.455, 13.206], [1.86, 5.406, 13.265], [-1.782, 1.897, 13.259], [-4.642, 11.836, 16.43], [-3.75, 9.142, 16.445], [-8.269, 13.702, 16.419], [-7.371, 10.951, 15.685], [-6.514, 8.206, 16.411], [-1.943, 12.775, 16.476], [-10.138, 10.082, 16.4], [-5.579, 14.591, 16.444], [-2.826, 10.952, 16.254], [-9.18, 11.878, 16.148], [-6.468, 12.75, 16.168], [-5.589, 10.035, 16.165], [-4.688, 7.331, 16.229], [-7.389, 15.522, 16.236], [-8.311, 9.159, 16.144], [-3.767, 13.66, 16.245], [-3.777, 13.691, 18.442], [-2.849, 10.937, 18.446], [-7.37, 15.501, 18.436], [-6.494, 12.741, 18.421], [-5.609, 10.055, 18.419], [-4.66, 7.343, 18.433], [-9.175, 11.854, 18.41], [-8.292, 9.175, 18.406], [-4.662, 11.86, 18.471], [-3.756, 9.14, 18.477], [-8.294, 13.687, 18.467], [-7.391, 10.957, 18.488], [-6.489, 8.229, 18.464], [-1.94, 12.776, 18.488], [-10.12, 10.056, 18.46], [-5.575, 14.593, 18.476], [-4.666, 11.867, 20.633], [-3.757, 9.141, 20.633], [-8.301, 13.684, 20.633], [-7.392, 10.958, 20.633], [-6.483, 8.232, 20.633], [-1.94, 12.776, 20.633], [-10.118, 10.05, 20.633], [-5.575, 14.593, 20.633], [-2.848, 10.958, 20.633], [-9.209, 11.867, 20.633], [-6.483, 12.776, 20.633], [-5.575, 10.05, 20.633], [-4.666, 7.324, 20.633], [-7.392, 15.502, 20.633], [-8.301, 9.141, 20.633], [-3.757, 13.684, 20.633], [-3.757, 13.684, 22.745], [-2.848, 10.958, 22.745], [-7.392, 15.502, 22.745], [-6.483, 12.776, 22.745], [-5.575, 10.05, 22.745], [-4.666, 7.324, 22.745], [-9.209, 11.867, 22.745], [-8.301, 9.141, 22.745], [-4.666, 11.867, 22.745], [-3.757, 9.141, 22.745], [-8.301, 13.684, 22.745], [-7.392, 10.958, 22.745], [-6.483, 8.232, 22.745], [-1.94, 12.776, 22.745], [-10.118, 10.05, 22.745], [-5.575, 14.593, 22.745]]}, "notes_on_the_results": {"warnings": ["The first layer has been pulled out of shape. For 1 of its 8 Ti, the nearest atom of the film's other layers is 2.80 Å away, against 2.11 Å as it was laid. Parting the film just behind that layer wasn't calculated.", "The ceramic's top, from which the height is taken, is at its highest O, and 0.66 Å above the bare face's. Of the atoms in its outer 1 Å, 1 of 5 O has risen by 0.72 Å and 1 of 5 Sr has risen by 0.10 Å. The rest have kept their heights within 0.1 Å."]}, "run_times": ["search of a film's placings with PET-MAD (104 atoms): 61 s on 16 vCPUs (AMD EPYC).", "r²SCAN+rVV10 relaxation of a slab, 5 runs (40 to 104 atoms): 34 to 212 s each on 16 vCPUs (AMD EPYC, Intel Xeon).", "r²SCAN+rVV10 levels of a slab (104 atoms): 47 s on 16 vCPUs (AMD EPYC)."]}